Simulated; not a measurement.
{"formula": "Y2AgAuS4", "space_group": "P-6m2", "property": "quasiparticle band gap", "method": {"name": "G₀W₀ from r²SCAN with the DFT code's correction for the incomplete basis, without phonons or spin–orbit coupling, but for the values that name the coupling", "program": "The DFT code, with the basis correction from", "known_error": "In our tests on 29 compounds of Ag, G₀W₀ from r²SCAN with the basis correction and the self-energy's diagonal alone missed 16 measured band gaps by 0.2 eV on average (by 7% in the median) and by 0.4 at worst, and was too wide in 4 and too narrow in 12. It lay from 0.27 eV below to 0.70 eV above the 13 measured optical gaps, which excitons can lower, and differed from them by 9% in the median. Spin–orbit coupling was included in those tests."}, "notes": ["For the gap with spin–orbit coupling, each band edge is moved as the coupling moves it in r²SCAN.", "Excitons absorb light below this gap: by some tens of meV in a covalent semiconductor, by up to several tenths of an eV in an oxide, and by 1 to 4 eV where molecular ions or separate groups, such as NO₂⁻ or VO₄³⁻, hold them."], "values": {"band_gap_eV": 3.43, "gap_type": "indirect", "valence_top_at": "Γ", "conduction_bottom_at": "M", "least_direct_gap_eV": 3.61, "least_direct_gap_at": "Γ", "numerical_error_eV": 0.25, "quasiparticle_weight_at_valence_top": 0.77, "quasiparticle_weight_at_conduction_bottom": 0.8, "gap_between_the_same_states_in_r²SCAN_eV": 2.14, "gap_between_the_same_states_with_bare_exchange_eV": 9.3, "band_gap_with_spin_orbit_eV": 3.29, "least_direct_gap_with_spin_orbit_eV": 3.49}, "structure": {"cell": {"a": 4.046, "c": 14.884}, "sites": [["Ag", "1a", 0, 0, 0], ["Y", "2h", "1/3", "2/3", 0.2523], ["Au", "1f", "2/3", "1/3", 0.5], ["S", "2g", 0, 0, 0.157], ["S", "2i", "2/3", "1/3", 0.3469]], "relaxed_in": "r²SCAN+rVV10", "starting_structure": "a calculated one from the Open Quantum Materials Database"}, "ground_state": {"method": "r²SCAN+rVV10", "program": "dft", "energy_above_hull_meV_per_atom": 85, "band_gap_eV": 2.11, "band_gap_with_spin_orbit_eV": 1.97, "magnetic_order": "none"}, "notes_on_the_results": {"notes": ["G₀W₀ starts from r²SCAN without rVV10, whose gap on this structure is 2.14 eV.", "On 32 k-points, with the screening and the empty bands cut off at 100 eV, G₀W₀'s gap is an unconverged 3.04 eV between the final edge states. Extrapolating the mesh, from 16 and 32 points, changes that by +0.02 eV. The DFT code's own correction for the incomplete basis, taken from two further runs on that finer mesh, one without it and one with it and with the program's own choice of bands and screening cutoff, changes it by +0.37 eV. The numerical error is about ±0.25 eV, mostly from the basis. The basis's share of that error isn't measured for this crystal, but is taken as 40% of the correction, and at least 0.25 eV.", "The compact d levels of Ag and Au converge very slowly with the basis in GW, so where they form a band edge, the gap rests on the DFT code's correction for that basis, and may be off by a few tenths of an eV. Its accuracy isn't established for Au, where the error may be larger.", "As is usual, this G₀W₀ takes only the self-energy's diagonal, and linearises the quasiparticle equation. The weights Z are from the runs without the basis correction.", "The DFT code gives the quasiparticle levels and their correction for the basis, and our own scripts extrapolate them in k-points and interpolate them onto a denser mesh of k-points."]}, "run_times": {"this_property": ["G₀W₀@r²SCAN quasiparticle energies with their ground state, 2 runs (8 atoms, 521 bands, 100 eV screening cutoff): 45 s (16 k-points) and 99 s (32 k-points) on 4 vCPUs (Intel Xeon).", "r²SCAN+rVV10 single point with band energies (8 atoms, 72 k-points, bands at 4 k-points): 9 s on 4 vCPUs (Intel Xeon).", "G₀W₀@r²SCAN quasiparticle energies without the basis correction, with their ground state (8 atoms, 32 k-points, 521 bands, 100 eV screening cutoff): 1.8 min on 4 vCPUs (Intel Xeon).", "G₀W₀@r²SCAN quasiparticle energies with the basis correction, with their ground state (8 atoms, 32 k-points, 328 bands, 101 eV screening cutoff): 75 s on 4 vCPUs (Intel Xeon).", "r²SCAN single point, 2 runs (8 atoms): 7 s (72 k-points) and 11 s (243 k-points) on 4 vCPUs (AMD EPYC).", "r²SCAN single point with band energies, 2 runs (8 atoms, 72 k-points): 8 s (bands at 8 k-points) and 24 s (bands at 47 k-points) on 4 vCPUs (AMD EPYC).", "r²SCAN+SOC single point with band energies (8 atoms, 72 k-points, with a search for the band edges over many further k-points): 14 s on 16 vCPUs (Intel Xeon).", "Together these used 29 vCPU-minutes."]}}